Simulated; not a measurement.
{"step": "CH2C(O)O* → CHC(O)O* + H*", "face": "Pt(111)", "about": "Part of a network of reactions for the thermal atomic layer deposition of Pt on itself. The slab was cut from the crystal at rev-vdW-DF2's lattice (a = 3.954 Å), and is 6.8 Å thick, with its lowest 50% of atoms held. In rev-vdW-DF2's tests of this slab with Cl, CO and an adatom, a finer k-mesh than the energies' moved an energy of adsorption by up to 0.02 eV (1.5%), a wider cell (where the site was the same) by 0.03 eV (1.7%), and more held layers by 0.04 eV (2.7%), where the percentages are of those energies' mean size.", "method": "Plane-wave PAW DFT in our DFT code. rev-vdW-DF2 made the structures and vibrations, from starts that learned potentials proposed, and r²SCAN+rVV10, optB88-vdW and RPBE are single points on those structures. optB88-vdW is close kin to rev-vdW-DF2, so their agreement shows little, and RPBE has no dispersion, so it binds large fragments too weakly. A star marks what is adsorbed. Each fragment is alone in its cell on a clean face, where a film that grows is crowded and rough. Energies are electronic, with no zero-point energy unless they say so. The slab is Pt76, with its lowest 38 atoms held, in a cell of 1.29 nm² by 25 Å, with a dipole correction. Its k-mesh is 2×2 shifted for structures and 3×3 shifted for energies, which are extrapolated from a Gaussian smearing of 0.2 eV. Each energy had a search for lower electronic states. rev-vdW-DF2's also tested for a magnet, and the other methods have spin only where it found one. Wavenumbers are with the slab held still, so by the reduced mass the stretch of a bond to one of its atoms is too low, by up to about half where that atom is much the lighter. Reactants and products are each at their lowest found, and apart, from runs that aren't among those timed here. Atoms count as bonded within 1.22 times the sum of their covalent radii plus 0.1 Å, and hollows of different stacking aren't told apart.", "search": "The learned potential PET-MAD began 18 scans and 40 guesses with the bonds half made, and refined the lowest, which it also tried at 24 other places. Another learned potential climbed from 32 copies of the lowest tops. DFT tried 1 of the lowest paths, and a lower one may exist. Moves between sites and conformers are taken to be faster than the step. One calculator jumped between all these structures, which is the likely cause of any warning on its trajectory's energy.", "known_errors": ["Against 15 barriers of small molecules on Ru, Rh, Ir and NiAl, derived from measurements (three are those of functionals that match molecular beams, one of them RPBE), the mean absolute error was 0.41 eV (46% of the mean size) in rev-vdW-DF2, 0.50 (55%) in r²SCAN+rVV10, 0.35 (39%) in optB88-vdW and 0.16 (18%) in RPBE. On average rev-vdW-DF2 put the 7 from the gas 0.56 eV (77%) too low, the 5 splittings on the surface 0.29 eV (31%) too low and the 3 recombinations 0.28 eV (22%) too high. In rev-vdW-DF2, 29 differences between them of over 0.2 eV (0.87 on average) were 58% off, and 86% had the right sign. So rev-vdW-DF2 missed our pass mark (0.2 eV and 25%, with differences under 50% off and 85% right in sign). RPBE met it. Trends between faces are barely tested. No measured case had a halogen, a precursor or a large ligand, or was on Mo or a silicide.", "A random 162 steps were searched again on PET-MAD alone, about three times as hard and from another seed. In rev-vdW-DF2 its top was over 0.1 eV lower (about 14% of a typical barrier) in 24, and that much higher in 11. Only 10 of the lower ones were converged saddles that lead to the products, and those were at most 0.5 eV lower.", "As a test of the program alone, VASP made r²SCAN+rVV10 single points on the same structures for 1099 steps of smaller fragments without spin. Its barriers differed from our DFT code's by a mean 0.004 eV (0.6% of their mean size), and by at most 0.03."], "outcome": "The top is a saddle that was converged on DFT's forces, with a negative curvature along its mode. DFT relaxations from its two sides gave the structures before and after it. Those could stop at 0.05 eV/Å, so either may be a shelf and no true minimum.", "top_above_the_reactants_eV": {"rev-vdW-DF2": 0.61, "r²SCAN+rVV10": 0.72, "optB88-vdW": 0.69, "RPBE": 0.44, "range": "0.28 eV, 46% of their mean size (0.11 eV without RPBE)"}, "reaction_energy_eV": {"rev-vdW-DF2": -0.05, "r²SCAN+rVV10": 0.01, "optB88-vdW": 0.04, "RPBE": -0.21, "range": "0.25 eV, of values near zero (0.09 eV without RPBE)", "signs": "differ"}, "rates": {"about": "By transition-state theory, at kT/h over the highest in free energy of the top and the two sides, with no tunnelling, diffusion or count of equivalent paths. Where two fragments meet, a constant is per site, and is to be multiplied by both coverages. The adsorbate's atoms vibrate harmonically on a rigid slab, with imaginary modes and those under 50 cm⁻¹ raised to that, which understates the entropy of what is loosely bound.", "°C": [200, 300, 400], "forward": {"rev-vdW-DF2_zero_point_change_to_the_top_eV": -0.14, "rev-vdW-DF2_prefactor_over_the_top_at_300_°C_per_s": "1.4e+13", "log10_rate_constant_per_s": {"rev-vdW-DF2": [8.1, 9.0, 9.7], "r²SCAN+rVV10": [6.8, 8.0, 8.8], "optB88-vdW": [7.2, 8.3, 9.1], "RPBE": [9.9, 10.5, 11.0], "range": [3.1, 2.5, 2.2], "range_without_RPBE": [1.3, 1.0, 0.9]}}, "backward": {"rev-vdW-DF2_zero_point_change_to_the_top_eV": 0.02, "rev-vdW-DF2_prefactor_over_the_top_at_300_°C_per_s": "1.0e+13", "log10_rate_constant_per_s": {"rev-vdW-DF2": [5.7, 7.0, 7.9], "r²SCAN+rVV10": [5.2, 6.6, 7.6], "optB88-vdW": [5.8, 7.1, 8.0], "RPBE": [5.9, 7.2, 8.1], "range": [0.7, 0.6, 0.5], "range_without_RPBE": [0.6, 0.5, 0.4]}}}, "in_rev-vdW-DF2": {"apart": {"CH2C(O)O*": "C to 1 Pt; O to 1 Pt (×2)", "CHC(O)O*": "C to 2 Pt; O to 1 Pt", "H*": "H to 3 Pt"}, "along_the_path": {"before": {"eV_against_the_top_on_the_structures_mesh": -0.55, "parting_C1–H2_Å": 1.1, "bonded": "C to 1 Pt; O to 1 Pt"}, "top": {"eV_against_the_top_on_the_structures_mesh": 0.0, "parting_C1–H2_Å": 1.52, "bonded": "C to 2 Pt; H to 1 Pt; O to 1 Pt"}, "after": {"eV_against_the_top_on_the_structures_mesh": -0.57, "parting_C1–H2_Å": 2.97, "bonded": "C to 2 Pt; H to 2 Pt; O to 1 Pt"}}, "at_the_top": {"bonds_to_the_slab_Å": {"C1–Pt(s)": [2.06, 2.21], "H2–Pt(s)": [1.63], "O5–Pt(s)": [2.04]}, "own_bonds_Å": {"C1–H3": 1.1, "C1–C4": 1.52, "C4–O5": 1.32, "C4–O6": 1.22}, "bader_charge_e": -0.42, "bader_charges_e": {"C1": -0.17, "H2": 0.08, "H3": 0.1, "C4": 1.6, "O5": -0.97, "O6": -1.04}, "work_function_eV": {"clean": 5.95, "with_it": 6.42}, "d_band_centre_of_the_bonded_atoms_when_clean_eV": -2.18, "largest_move_of_a_slab_atom_Å": 0.17, "wavenumbers_cm-1": "735i 66 130 151 277 317 352 451 627 674 723 868 1001 1136 1189 1638 1943 3000", "structure_Å": "C1 0.00 0.00 1.74; H2 1.27 0.85 1.78; H3 0.46 -0.80 2.34; C4 -0.84 0.91 2.61; O5 -1.41 1.96 2.07; O6 -0.94 0.66 3.80; Pt(s) -1.00 -0.81 0.12; Pt(s) 1.27 0.87 0.16; Pt(s) -1.41 2.09 0.04"}}, "run_times": ["a search for a fragment's poses with the learned potential PET-MAD (82 atoms): 692 s on 16 vCPUs (Intel Xeon).", "a search for a step's saddles with the learned potential PET-MAD (82 atoms): 1,744 s on 16 vCPUs (Intel Xeon).", "rev-vdW-DF2 search for a saddle and its ends in our DFT code, with the learned potential PET-MAD choosing the steps (82 atoms): 937 s on 16 vCPUs (Intel Xeon).", "rev-vdW-DF2 relaxation of a slab in our DFT code (76 atoms): 85 s on 16 vCPUs (Intel Xeon).", "rev-vdW-DF2 single point on a slab in our DFT code, with a search for lower electronic states, 3 runs (76 to 82 atoms): 26 to 583 s each on 16 vCPUs (AMD EPYC).", "r²SCAN+rVV10 single point on a slab in our DFT code, with a search for lower electronic states, 2 runs (76 to 82 atoms): 201 to 515 s each on 16 vCPUs (AMD EPYC, Intel Xeon).", "optB88-vdW single point on a slab in our DFT code, with a search for lower electronic states, 2 runs (76 to 82 atoms): 106 to 129 s each on 16 vCPUs (AMD EPYC).", "RPBE single point on a slab in our DFT code, with a search for lower electronic states, 2 runs (76 to 82 atoms): 70 to 88 s each on 16 vCPUs (AMD EPYC, Intel Xeon).", "searches for saddles and their ends with a learned potential, and not DFT (82 atoms): 20 s on one shared H100.", "rev-vdW-DF2 force constants of an adsorbate by finite differences in our DFT code (82 atoms): 1,490 s on 16 vCPUs (AMD EPYC)."]}